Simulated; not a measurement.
{"formula": "Y2CoCu", "space_group": "Amm2", "property": "optical response and colour of a metal", "method": {"name": "r²SCAN", "program": "dft", "known_error": "In our tests on 21 metals, its reflectance near 633 nm missed the measured one by 4 percentage points in the median, but by 19 to 28 in copper, TiN and AuAl₂, and in an earlier test by 38 in VN."}, "notes": ["The spectrum is that of independent particles, without local fields or spin–orbit coupling. The free electrons' damping isn't calculated, but taken as 0.1 eV. The transitions between bands are smeared by 0.1 eV, and their lifetimes, which would smooth peaks and dips, are left out.", "A reflectance is a flat surface's at normal incidence, and the colour is that of its mirror reflection in daylight. They and ε are means over polarisations. The film is free-standing and has that mean ε, and the sunlight is AM1.5G. The sphere is far smaller than the wavelength, and a value for a range is a mean over photon energy.", "r²SCAN puts the filled d bands of Cu too high, so any transitions from them begin too low, in a true metal by some tenths of an eV. These are the figures of the magnetic order that is given, and can change much with that order. The plasma energy and colour can be far off if the moments are false.", "The lowest plasmon is taken as the first energy at which ε₁ rises through zero with an ε₂ under 2, or under 5 if that zero is sharp. The strongest peak of energy loss can lie far higher.", "The remaining notes are on the crystal's structure and ground state.", "r²SCAN puts the magnetic metals Cr, Fe and Co too low in energy beside many of their compounds, so one that has been made can seem unstable, most of all where that element is among its competing phases.", "r²SCAN can give a metal moments that are too large, or that the real one lacks, and can choose the wrong order."], "caution": "The crystal's structure or ground state is in some doubt; see the notes after the results.", "values": {"unscreened_plasma_energy_of_free_electrons_eV": 3.56, "least_unscreened_plasma_energy_over_polarisations_eV": 2.76, "polarisation_of_plasmon_and_onset": "along a", "lowest_plasmon_eV": 6.36, "interband_onset_eV": null, "reflectance_percent": {"450 nm": 53, "550 nm": 57, "633 nm": 55, "650 nm": 56}, "permittivity_at_633_nm": {"ε1": -2.4, "ε2": 19}, "interband_ε2": {"0.5 eV": 48, "0.75 eV": 46, "1 eV": 34, "1.25 eV": 29, "1.5 eV": 22, "2 eV": 18, "3 eV": 9.2, "5 eV": 6.0}, "plasmonic_quality_−ε1/ε2_at_633_nm": 0.13, "colour_CIELAB": {"L*": 80, "a*": -2, "b*": 3, "C*": 4}, "sunlight_absorbed_by_an_opaque_piece_percent": 41, "daylight_through_a_10_nm_film_percent": 26, "width_of_hyperbolic_range_eV": 0.0, "absorption_of_a_small_sphere_in_water_um2_per_um3": {"400 to 700 nm": 20, "700 to 1350 nm": 5.8}, "mean_interband_ε2_from_800_to_2500_nm": 35}, "structure": {"cell": {"a": 4.377, "b": 3.742, "c": 10.253}, "sites": [["Y", "2a", 0, 0, 0], ["Y", "2b", 0.5, 0, 0.2813], ["Co", "2a", 0, 0, 0.7096], ["Cu", "2b", 0.5, 0, 0.5742]], "relaxed_in": "r²SCAN", "starting_structure": "a calculated one from the Alexandria database"}, "ground_state": {"method": "r²SCAN", "program": "dft", "energy_above_hull_meV_per_atom": 54, "magnetic_order": "ferromagnetic", "kind_of_order_is_decided_in_this_method": false}, "notes_on_the_results": {"notes": ["The free electrons' plasma energy is 3.56 eV (4.1 along a, 3.7 along b and 2.8 along c). The plasmon is given for light polarised along a, where the crystal conducts best. That polarisation's ε₁ first rises through zero at 4.10 eV, but with an ε₂ of 5.8 that is too damped to count as a plasmon. The lowest zero that is sharp, or has little loss, is the plasmon at 6.36 eV. By axis, the lowest plasmons are: 6.36 eV (a zero at 4.10 eV is too damped) along a, none under 8 eV (a zero at 0.54 eV is too damped) along b and none under 8 eV (a zero at 0.32 eV is too damped) along c.", "Up to 8 eV, the mean ε₂ of the transitions between bands has a local peak of 50 at 0.6 eV. For light polarised along a, the ε₂ of the transitions between bands is already over 1 at 0.3 eV, the lowest energy that is looked at, so no onset is given. A clear window, in which it stays under 1 just above the plasmon, is looked for only where the plasmon lies under 5 eV.", "At 633 nm, depending on the polarisation, it reflects 59% along a, 52% along b and 56% along c, a contrast of 7 points.", "The absorption of a small sphere of it in water has no strong, clear peak between 0.5 and 5 eV, but rises to 84 μm² per μm³ by 5 eV. The sphere's plasmon needs ε₁ near −3.5 and a small ε₂.", "From 0.33 eV to 1.25 eV, ε₁ is negative for one polarisation and positive for another, and that is the widest of several such stretches. But to count as hyperbolic it has to be larger in size than ε₂ in both, and no such range is 0.05 eV wide. Within that stretch it comes nearest at 0.49 eV, where ε is −46 + 70i along a, −6.7 + 52i along b and 23 + 53i along c.", "The remaining notes are on the crystal's structure and ground state.", "The magnetic order is undecided, since the lowest states are too close to rank with confidence."]}, "run_times": {"this_property": ["r²SCAN single point with independent-particle optics (4 atoms, 2,560 k-points, 640-point k-mesh for the optics, 71 bands, k·p interpolation between the k-points, spin-polarised): 58 s on 16 vCPUs (AMD EPYC)."]}}